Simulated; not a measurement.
{"formula": "Ra2CdWO6", "space_group": "Fm-3m", "property": "refractive index and optical absorption", "method": {"name": "r²SCAN by independent particles, moved to HSE06's gap, without excitons, local fields, phonons or spin–orbit coupling", "program": "dft", "known_error": "In our tests on 54 crystals with direct gaps over 1.2 eV, it missed the refractive index measured below the gap by 3% on average, while Abbe numbers were about a quarter too high, and absorption near the edge was often only half the measured."}, "notes": ["If p, d or f levels of W form a band edge, spin–orbit coupling mixes them, which can brighten a weak or forbidden transition, though not one that parity forbids.", "The onsets share the error of HSE06's gap. In our tests on 35 oxides of early transition metals to which it gave over 4 eV, HSE06's gap was always wider than the measured one, mostly an edge of absorption, by 1.0 eV on average.", "The remaining notes are on the crystal's structure and ground state.", "Nearly all the compounds of Ra from which the hull is built are copies of like elements' compounds, so a missing competing phase is likelier than usual.", "In a wide-gap oxide of Ti, V, Nb, Ta, Mo or W, the gap in r²SCAN is typically 0 to 15% below the measured edge of absorption, by our tests."], "structure": {"cell": {"a": 8.458}, "sites": [["Ra", "8c", 0.25, 0.25, 0.25], ["Cd", "4a", 0, 0, 0], ["W", "4b", 0.5, 0.5, 0.5], ["O", "24e", 0.272, 0, 0]], "relaxed_in": "r²SCAN", "starting_structure": "a guess, made by putting other elements into another crystal's structure, with its cell estimated from like compounds, by learned potentials and a fit to DFT's volumes"}, "values": {"refractive_index_at_long_wavelengths": 2.11, "electronic_permittivity": 4.45, "refractive_index_at_589_nm": 2.16, "abbe_number": 29, "onset_of_direct_absorption_at_1_per_μm_eV": 4.87, "onset_above_band_gap_eV": 0.28, "onset_of_direct_absorption_at_10_per_μm_eV": 4.96, "direct_absorption_at_589_nm_per_μm": 0, "efficiency_of_an_ideal_solar_cell_0.5_μm_thick_by_direct_absorption_percent": 0.0}, "ground_state": {"method": "r²SCAN", "program": "dft", "energy_above_hull_meV_per_atom": 0, "magnetic_order": "none"}, "notes_on_the_results": {"notes": ["Every transition is moved up by 1.03 eV, which makes the least direct gap 4.71 eV, as in HSE06. The band gap in HSE06 is 4.58 eV, and without phonons nothing is absorbed between the two.", "The transition across r²SCAN's least direct gap, at X, is forbidden or nearly so: its Kane energy 2|p|²/m is under 0.01 eV. The first transition at that point whose mean Kane energy is 1 eV or more lies 0.82 eV higher.", "Up to 12 eV, the mean ε₂, smoothed by 0.1 eV, has peaks of 2.8 at 5.1 eV, 10 at 6.2 eV and 3.9 at 9.6 eV.", "Spin–orbit coupling, which is left out, narrows the band gap by 0.11 eV, but hardly changes the least direct one."]}, "run_times": {"this_property": ["HSE06 single point with band energies (10 atoms, 4×4×4 k-mesh, bands at 1 k-point): 16 s on 16 vCPUs (Intel Xeon).", "r²SCAN single point with independent-particle optics, 2 runs (10 atoms, 5×5×5 k-mesh): 13 s (1 k-point for the optics, 34 empty bands) and 93 s (48 empty bands, k·p interpolation between the k-points) on 4 vCPUs (Intel Xeon).", "Together these used 11 vCPU-minutes."]}}